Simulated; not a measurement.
{"formula": "C7H14AgF3O3S4Si", "space_group": "P2_1", "property": "refractive index and optical absorption", "method": {"name": "r²SCAN+rVV10 by independent particles, moved to HSE06's gap, without excitons, local fields, phonons or spin–orbit coupling", "program": "dft", "known_error": "In our tests on 54 crystals with direct gaps over 1.2 eV, it missed the refractive index measured below the gap by 3% on average, while Abbe numbers were about a quarter too high, and absorption near the edge was often only half the measured."}, "notes": ["Local fields would lower the index and the absorption most for light polarised perpendicular to its layers. In our tests on four layered semiconductors, that index less the one within the layers was 0.2 to 0.6 too high, so a large birefringence may be half the real one, and a small one many times too small or of the wrong sign.", "The remaining notes are on the crystal's structure and ground state.", "r²SCAN+rVV10 puts Cu's and Ag's filled d levels too high, so such a compound's gap is typically 0.6 to 1.1 eV too narrow, and can close."], "structure": {"cell": {"a": 6.582, "b": 8.467, "c": 13.326, "beta": 92.42}, "sites": [["Ag", "2a", 0.2177, -0.0059, 0.0885], ["H", "2a", 0.0151, 0.8913, 0.5428], ["H", "2a", 0.0192, 0.6243, 0.2747], ["H", "2a", 0.0944, 0.2225, 0.515], ["H", "2a", 0.0987, 0.5012, 0.1087], ["H", "2a", 0.1615, 0.4125, 0.5603], ["H", "2a", 0.1587, 0.1135, 0.322], ["H", "2a", 0.2693, 0.5823, 0.0217], ["H", "2a", 0.2817, 0.1341, 0.8705], ["H", "2a", 0.345, 0.5846, 0.4426], ["H", "2a", 0.3499, 0.3143, 0.9318], ["H", "2a", 0.3412, 0.0898, 0.4218], ["H", "2a", 0.3964, 0.0269, 0.3004], ["H", "2a", 0.5154, 0.7067, 0.3786], ["H", "2a", 0.4509, 0.7541, 0.5024], ["Si", "2a", 0.1783, 0.8346, 0.3832], ["C", "2a", 0.0357, 0.3407, 0.5295], ["C", "2a", 0.073, 0.7442, 0.2597], ["C", "2a", 0.1546, 0.6099, 0.0758], ["C", "2a", 0.2249, 0.2476, 0.8957], ["C", "2a", 0.275, 0.8171, 0.7479], ["C", "2a", 0.2753, 0.0344, 0.3539], ["C", "2a", 0.3916, 0.7068, 0.4307], ["O", "2a", 0.3411, 0.3168, 0.1944], ["O", "2a", 0.4099, 0.8972, 0.9275], ["O", "2a", 0.4372, 0.6197, 0.8788], ["S", "2a", 0.0456, 0.2139, 0.994], ["S", "2a", 0.1332, 0.3649, 0.7904], ["S", "2a", 0.2785, 0.7263, 0.1739], ["S", "2a", 0.4679, 0.7848, 0.851], ["F", "2a", 0.0865, 0.8087, 0.781], ["F", "2a", 0.2987, 0.9613, 0.7075], ["F", "2a", 0.2919, 0.7104, 0.6749]], "relaxed_in": "r²SCAN+rVV10", "starting_structure": "a measured one from the Crystallography Open Database"}, "values": {"refractive_index_at_long_wavelengths": 1.71, "electronic_permittivity": 2.93, "refractive_index_at_589_nm": 1.74, "refractive_index_at_589_nm_by_polarisation": {"along b": 1.72, "at 27° from a": 1.73, "at 29° from c": 1.76}, "birefringence_at_long_wavelengths": 0.039, "birefringence_at_589_nm": 0.043, "abbe_number": 40, "onset_of_direct_absorption_at_1_per_μm_eV": 4.71, "onset_above_band_gap_eV": 0.0, "onset_of_direct_absorption_at_10_per_μm_eV": 5.82, "direct_absorption_at_589_nm_per_μm": 0, "efficiency_of_an_ideal_solar_cell_0.5_μm_thick_by_direct_absorption_percent": 0.0}, "ground_state": {"method": "r²SCAN+rVV10", "program": "dft", "energy_above_hull_meV_per_atom": 321, "magnetic_order": "none"}, "notes_on_the_results": {"notes": ["Every transition is moved up by 1.02 eV, which makes the least direct gap 4.71 eV, as in HSE06. That is also its band gap.", "The transition across r²SCAN+rVV10's least direct gap, at Γ, is weak: its Kane energy 2|p|²/m is 0.06 eV, as a mean over polarisations. The first transition at that point whose mean Kane energy is 1 eV or more lies 2.40 eV higher.", "Some polarisation reaches 1 per μm at 4.71 eV, and at 5.10 eV all of them do, a spread of 0.39 eV. The first polarisation lies at 23° from a and the last along c, 72° apart.", "Up to 12 eV, the mean ε₂, smoothed by 0.1 eV, has peaks of 0.57 at 5.3 eV and 4.1 at 11.2 eV.", "The mean indices, the absorption, its onsets and the efficiency are from n and k averaged over the three principal polarisations, whose permittivities are the eigenvalues of the complex tensor. The electronic permittivity is the mean of those eigenvalues in the static limit, and so needn't be the mean index squared.", "The onsets share the error of HSE06's gap. In our tests on crystals other than halides to which it gave 4 to 6 eV, HSE06 missed 14 measured band gaps by 0.4 eV on average, nearly always too narrow, and 28 edges of absorption by as much, either way.", "The remaining notes are on the crystal's structure and ground state.", "Its volume ends 7% smaller than in the measured structure from which it began. The calculation leaves out thermal and zero-point expansion."]}, "run_times": {"this_property": ["HSE06 single point with band energies (66 atoms, 8 k-points, bands at 5 k-points): 44 s on 32 vCPUs (AMD EPYC).", "r²SCAN+rVV10 single point with independent-particle optics (66 atoms, 30 k-points, 299 bands, k·p interpolation between the k-points): 1.8 min on 16 vCPUs (AMD EPYC).", "r²SCAN+rVV10 single point with independent-particle optics (66 atoms, 30 k-points, 1 k-point for the optics, 104 empty bands): 55 s on 16 vCPUs (AMD EPYC).", "Together these used 66 vCPU-minutes."]}}